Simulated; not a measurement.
{"formula": "C18H10O4", "space_group": "P-1", "property": "relaxed structure and formation energy", "method": {"name": "r²SCAN+rVV10", "program": "dft", "known_error": "On molecular and organic crystals with hydrogen in our tests, none with a Hubbard U, it put 14 formation energies 0.1 eV per atom below their measured enthalpies, and made volumes 5% too small, on average. Its competing phases and elements may have used any of our builds. Put on one zero, their energies agreed within 0.13 meV per atom in nine of ten, but about one magnetic run in fifty ended in another state."}, "notes": ["A learned potential took the relaxation's first steps, and DFT finished it. No distortion of lower symmetry was looked for, except any that an order of spins or orbitals brings, so the crystal may be unstable against one.", "The hull is built from a list of measured and predicted phases of these elements, in the same method. Most of those were relaxed by a learned potential and then loosely by DFT, which in a few left the potential's cell as it was.", "The formation energy leaves out zero-point energy, which matters with so much hydrogen.", "The cohesive energy is relative to free atoms, and not to free molecules.", "An organic compound can lie far above the hull and still keep, since its bonds change only over high barriers.", "The groups are judged by their atoms' distances, and leave out bonds to metals.", "A label such as C1 counts that element's sites, in the structure's order.", "The formation energy is relative to graphite, H₂ molecules and O₂ molecules.", "Our list of phases has no other structure of this formula, so none was compared."], "caution": "Some of these results are doubtful; see the notes after them.", "structure": {"cell": {"a": 6.803, "b": 6.994, "c": 7.582, "alpha": 110.78, "beta": 94.21, "gamma": 110.38}, "sites": [["C", "2i", 0.0418, 0.0368, 0.1002], ["C", "2i", 0.129, 0.2542, 0.2263], ["C", "2i", 0.2086, 0.3564, 0.4332], ["C", "2i", 0.2311, 0.2694, 0.5691], ["C", "2i", 0.2328, 0.627, 0.3192], ["C", "2i", 0.2668, 0.586, 0.492], ["C", "2i", 0.3048, 0.4177, 0.7625], ["C", "2i", 0.3423, 0.7348, 0.685], ["C", "2i", 0.3573, 0.6469, 0.8209], ["H", "2i", 0.0415, 0.9156, 0.1582], ["H", "2i", 0.1962, 0.0935, 0.5252], ["H", "2i", 0.3212, 0.3555, 0.8724], ["H", "2i", 0.3889, 0.9121, 0.7257], ["H", "2i", 0.4077, 0.7547, 0.9741], ["O", "2i", 0.146, 0.4203, 0.1626], ["O", "2i", 0.2683, 0.7967, 0.2959]], "relaxed_in": "r²SCAN+rVV10", "before_relaxation": {"source": "a measured one from the Crystallography Open Database", "space_group": "P-1", "cell": {"a": 6.903, "b": 7.037, "c": 7.779, "alpha": 112.19, "beta": 95.7, "gamma": 107.24}, "sites": [["C", "2i", 0.0404, 0.0392, 0.1005], ["C", "2i", 0.1284, 0.2534, 0.2233], ["C", "2i", 0.207, 0.3616, 0.4299], ["C", "2i", 0.2236, 0.2804, 0.5665], ["C", "2i", 0.2382, 0.623, 0.312], ["C", "2i", 0.2695, 0.5873, 0.4849], ["C", "2i", 0.2974, 0.4324, 0.7568], ["C", "2i", 0.3463, 0.7402, 0.6749], ["C", "2i", 0.3568, 0.6597, 0.8105], ["H", "2i", 0.0313, 0.9332, 0.1501], ["H", "2i", 0.1859, 0.1271, 0.5308], ["H", "2i", 0.3079, 0.3814, 0.8531], ["H", "2i", 0.3898, 0.8939, 0.71], ["H", "2i", 0.4049, 0.7593, 0.9421], ["O", "2i", 0.1506, 0.4159, 0.1578], ["O", "2i", 0.2738, 0.7874, 0.2877]]}}, "values": {"formation_energy_eV_per_atom": -0.183, "energy_above_hull_meV_per_atom": 237, "cohesive_energy_eV_per_atom": 5.61, "band_gap_eV": 1.46, "gap_is_direct": false, "least_direct_gap_eV": 1.61, "density_g_per_cm3": 1.56, "volume_Å3_per_atom": 9.63, "magnetic_order": "none", "covalent_groups_of_non_metals_per_formula_unit": {"C18H10O4": 1}, "dimensions_of_bonding": 0, "is_polar": false, "nearest_neighbours_Å": {"C–H": 1.08, "C–O": 1.21, "C–C": 1.35}, "neighbours": {"C1, C4, C7, C8 and C9": "1 H at 1.08 Å and 2 C at 1.35 to 1.42 Å (C–C–C 117 to 124°)", "C2": "2 C at 1.35 and 1.44 Å and 1 O at 1.38 Å", "C3 and C6": "3 C at 1.39 to 1.46 Å", "C5": "2 O at 1.21 and 1.39 Å and 1 C at 1.46 Å", "H1, H2, H3, H4 and H5": "1 C at 1.08 Å", "O1": "2 C at 1.38 and 1.39 Å (110° apart)", "O2": "1 C at 1.21 Å"}, "lowest_mixture_of_other_formulas": [{"formula": "C", "share_of_atoms": 0.547}, {"formula": "H2O", "space_group": "R-3", "share_of_atoms": 0.375, "formation_energy_eV_per_atom": -1.067, "structure_is_from": "the Materials Project"}, {"formula": "CH4", "space_group": "I-43m", "share_of_atoms": 0.078, "formation_energy_eV_per_atom": -0.258, "structure_is_from": "the Materials Project"}], "energy_above_that_mixture_meV_per_atom": 237}, "measured": ["Measured at 173 K: a = 6.903 Å, b = 7.037 Å, c = 7.779 Å, α = 112.19°, β = 95.70° and γ = 107.24° (Ono et al., Acta Crystallographica E, 2009; COD 2222991). The relaxed volume is 5.1% smaller. In the measured cell, the relaxed fractional coordinates put every atom but H within 0.15 Å of its measured place, and every H within 0.31 Å. A measured place of H is often rough, above all where it was found with X-rays, which hardly see H and put it too near the atom that it is bonded to.", "Measured: volume 10.14 Å³/atom (173 K, diffraction)."], "notes_on_the_results": {"notes": ["Its volume ends 5% smaller than in the measured structure from which it began. The calculation leaves out thermal and zero-point expansion.", "The strongest bonds, judged by their lengths, form separate C₁₈H₁₀O₄ groups, and the shortest contact between those is H–O at 2.33 Å. Between atoms other than H it is C–O at 3.26 Å.", "No moments survive from a start with parallel spins.", "The band gap is indirect, from the zone-boundary point k = (0, 0, 0.5) to the zone-boundary point k = (0.5, −0.5, 0.5). The least direct gap lies at the zone-boundary point k = (0, 0, 0.5). Here k is in the reciprocal axes of the conventional cell.", "In our tests on crystals of molecules, so narrow a gap in r²SCAN+rVV10 was typically 25 to 40% narrower than HSE06's, which may itself be too narrow."]}, "run_times": {"relaxation_and_ground_state": ["The learned potential PET-MAD, first guess at the structure, which DFT may not use (32 atoms): 22 s on 4 vCPUs (AMD EPYC).", "r²SCAN+rVV10 single point (32 atoms, 36 k-points, spin-polarised): 7 s on 16 vCPUs (AMD EPYC).", "r²SCAN+rVV10 relaxation, 3 runs (32 atoms): from 7 s (36 k-points, 2 steps) to 19 s (36 k-points, 15 steps) on 16 vCPUs (AMD EPYC), summing to 41 s.", "r²SCAN+rVV10 single point with band energies, 2 runs (32 atoms, 36 k-points): 7 s (bands at 30 k-points) and 8 s (bands at 125 k-points) on 16 vCPUs (AMD EPYC).", "Together these used 18 vCPU-minutes."]}}